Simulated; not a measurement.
{"formula": "CsTeF5", "space_group": "Pnma", "property": "relaxed structure and formation energy", "method": {"name": "r²SCAN", "program": "our DFT code", "known_error": "On oxides and halides in our tests, it missed measured formation enthalpies by 0.07 eV per atom and volumes by 1% on average. Its competing phases and elements may have used one too. Put on one zero, their energies agreed within 0.13 meV per atom in nine of ten, but about one magnetic run in fifty ended in another state."}, "notes": ["A learned potential took the relaxation's first steps, and DFT finished it. No distortion of lower symmetry was looked for, except any that an order of spins or orbitals brings, so the crystal may be unstable against one.", "The values with spin–orbit coupling rest on a further run, with no atom moved. All the others leave it out. In our tests on six compounds, our DFT code and VASP differed by 0.01 eV per atom on average in the coupling's effect on the formation energy.", "The hull is built from a list of measured and predicted phases of these elements, in the same method. Most of those were relaxed by a learned potential and then loosely by DFT, which in a few left the potential's cell as it was.", "A label such as F1 counts that element's sites, in the structure's order.", "The formation energy is relative to bcc Cs, trigonal Te and F₂ molecules.", "The gap of a halide in r²SCAN is typically 25 to 35% too narrow, by our tests."], "structure": {"cell": {"a": 10.187, "b": 6.659, "c": 8.269}, "sites": [["Cs", "4c", 0.1693, 0.25, 0.1344], ["Te", "4c", 0.069, 0.25, 0.6381], ["F", "4c", 0.2496, 0.25, 0.6937], ["F", "8d", 0.0702, 0.0382, 0.8071], ["F", "8d", 0.136, 0.0468, 0.4809]], "relaxed_in": "r²SCAN", "before_relaxation": {"source": "a calculated one from the Materials Project", "space_group": "Pnma", "cell": {"a": 10.095, "b": 6.625, "c": 8.213}, "sites": [["Cs", "4c", 0.1703, 0.25, 0.1341], ["Te", "4c", 0.0673, 0.25, 0.6383], ["F", "4c", 0.2497, 0.25, 0.6942], ["F", "8d", 0.0694, 0.0365, 0.8079], ["F", "8d", 0.1351, 0.0469, 0.4792]]}}, "values": {"formation_energy_eV_per_atom": -2.588, "energy_above_hull_meV_per_atom": 0, "cohesive_energy_eV_per_atom": 3.64, "band_gap_eV": 5.48, "gap_is_direct": true, "least_direct_gap_eV": 5.48, "density_g_per_cm3": 4.21, "volume_Å3_per_atom": 20.03, "magnetic_order": "none", "formation_energy_with_spin_orbit_eV_per_atom": -2.577, "band_gap_with_spin_orbit_eV": 5.41, "least_direct_gap_with_spin_orbit_eV": 5.41, "dimensions_of_bonding": 3, "is_polar": false, "nearest_neighbours_Å": {"Te–F": 1.9, "Cs–F": 3.07}, "neighbours": {"Cs": "12 F at 3.07 to 3.57 Å [1 more F at 3.73 Å]", "Te": "5 F (1 at 1.90, 2 at 1.99 and 2 at 2.00 Å)", "F1": "1 Te at 1.90 Å and 2 Cs at 3.47 Å", "F2": "1 Te at 1.99 Å and 3 Cs (1 at 3.14, 1 at 3.21 and 1 at 3.57 Å)", "F3": "1 Te at 2.00 Å and 2 Cs at 3.07 and 3.19 Å"}, "lowest_mixture_of_other_formulas": [{"formula": "CsTe2F9", "space_group": "P-1", "share_of_atoms": 0.571, "formation_energy_eV_per_atom": -2.444, "structure_is_by_analogy": true}, {"formula": "Cs2TeF6", "space_group": "P31c", "share_of_atoms": 0.429, "formation_energy_eV_per_atom": -2.662, "structure_is_from": "our own calculations"}], "energy_above_that_mixture_meV_per_atom": -50}, "measured": ["Measured: density 4.12 g/cm³ (orthorhombic, single crystal, measured density)."], "notes_on_the_results": {"notes": ["Another structure of this formula, one built by analogy with a form of KTeF₅, in space group Pbcm, lies 14 meV per atom above the crystal.", "The relaxed crystal is itself among the listed phases, one from the Materials Project, and the Materials Project or the COD lists a sample in its space group.", "No moments survive from a start with parallel spins.", "The band gap is direct, at Γ."]}, "run_times": {"relaxation_and_ground_state": ["Our DFT code, r²SCAN single point, 2 runs (28 atoms): 12 s (12 k-points) and 42 s (24 k-points, spin-polarised) on 4 vCPUs (AMD EPYC).", "Our DFT code, r²SCAN single point (28 atoms, 72 k-points): 14 s on 16 vCPUs (AMD EPYC).", "Our DFT code, r²SCAN relaxation (28 atoms, 24 k-points, 9 steps): 18 s on 16 vCPUs (AMD EPYC).", "Our DFT code, r²SCAN single point with band energies (28 atoms, 24 k-points, bands at 42 k-points): 16 s on 16 vCPUs (AMD EPYC).", "Our DFT code, r²SCAN single point with band energies (28 atoms, 24 k-points, bands at 4 k-points): 23 s on 4 vCPUs (AMD EPYC).", "Our DFT code, r²SCAN+SOC single point with band energies (28 atoms, 12 k-points, bands at 11 k-points): 22 s on 16 vCPUs (AMD EPYC).", "Together these used 24 vCPU-minutes."]}}